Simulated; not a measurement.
{"formula": "MgHgZn2S4", "space_group": "I-42m", "property": "lattice thermal conductivity", "of": {"temperature_K": 600}, "method": {"name": "the phonons' Boltzmann equation with three-phonon, four-phonon and isotope scattering, and wave-like tunnelling between branches, on forces from r²SCAN", "program": "The DFT code, phono3py 4.13 and FourPhonon 1.3, with our own scripts for the force constants", "known_error": "In our tests near 300 K, some in PBEsol, crystals that were too anharmonic for this method or had imaginary modes came out at 0.3 to 4 times the measured value."}, "notes": ["Mg and Hg are ordered here on sites with like surroundings, over which a real sample may mix them at random. The conductivity is the ordered model's. Scattering by disorder is left out, so the disordered alloy's may be several times lower, above all where it mixes unlike masses.", "Wavevectors q are in the reciprocal axes of the conventional cell.", "The values leave out spin–orbit coupling.", "The remaining notes are on the crystal's structure and ground state.", "The gap in r²SCAN is typically 20 to 30% too narrow, by our tests."], "caution": "Some of these results are doubtful; see the notes after them.", "values": {"conductivity_W_per_m_K": null}, "structure": {"cell": {"a": 5.544, "c": 11.337}, "sites": [["Mg", "2a", 0, 0, 0], ["Hg", "2b", 0, 0, 0.5], ["Zn", "4d", 0, 0.5, 0.25], ["S", "8i", 0.2406, 0.2406, 0.1358]], "relaxed_in": "r²SCAN", "starting_structure": "a calculated one from the Alexandria database"}, "ground_state": {"method": "r²SCAN", "program": "dft", "energy_above_hull_meV_per_atom": 31, "magnetic_order": "none"}, "notes_on_the_results": {"notes": ["The conductivity isn't settled, since in displacements as large as thermal motion's at 600 K the cubic forces are 32.1% of the harmonic ones, and we trust force constants of the lattice at rest only up to 30%. Its phonons' widths are on average 4.4% of their frequencies. The fitted force constants give no imaginary phonon.", "The solution itself came to 1.43 W/(m K), as a mean over directions. That and the figures below may be far off, and count as no values. In our tests, crystals that were too anharmonic mostly came out at 0.4 to 0.9 times their measured conductivities, but CuI at 4 times. The force constants were fitted to the forces in 140 randomly displaced supercells, with Born charges found by perturbation theory with r²SCAN.", "By direction, the solution came to 1.56 W/(m K) in the plane of a and b, and 1.16 along c.", "The heat capacity is 1.85 MJ/(m³ K). In displacements as large as classical thermal motion's, the cubic forces are 32% of the harmonic ones. The strongest bonds set that figure, which says little of a loosely held atom. Over all the modes, most of which carry little heat, the phonons' widths are on average 4.4% of their frequencies. Four-phonon collisions make 37% of the scattering of those that carry the heat.", "Half of the heat is carried by phonons below 33 cm⁻¹, and nine tenths below 131, in a spectrum that reaches 399 and whose widest gap runs from 317 to 343. Half is carried by free paths of over 8.6 nm, in modes that hold 0.94% of the heat capacity. Half is carried by phonons that are faster than 1.8 km/s, and half by those that live longer than 6.1 ps. These medians follow whichever modes still carry the heat, so more scattering can raise them.", "By frequency, in steps of 20 cm⁻¹ from zero, the shares of the heat are 31, 23, 2, 12, 10, 7, 8 and 2%, with 5% above 160. By branch, counted from the lowest at each wavevector, the first 6 carry 29, 21, 6, 9, 7 and 3%, and the other 18 together 24%.", "These are the 8 modes with the largest shares of the heat on this mesh of 1,210 wavevectors, each with its number of equivalent wavevectors, its frequency, speed and lifetime, and their joint share: branch 1 at q = (1/11, 0, 0), ×4, 13 cm⁻¹, 2.2 km/s, 140 ps, 7.9%; branch 2 at q = (1/11, 0, 0), ×4, 14 cm⁻¹, 2.4 km/s, 110 ps, 7.1%; branch 1 at q = (1/11, 0, 1/5), ×8, 15 cm⁻¹, 1.7 km/s, 74 ps, 4.4%; branch 2 at q = (1/11, 1/11, 1/5), ×8, 20 cm⁻¹, 1.7 km/s, 57 ps, 3.0%; branch 1 at q = (1/11, 1/11, 0), ×4, 13 cm⁻¹, 1.6 km/s, 100 ps, 2.7%; branch 1 at q = (1/11, 1/11, 1/5), ×8, 18 cm⁻¹, 1.6 km/s, 49 ps, 2.3%; branch 2 at q = (1/11, 0, 1/5), ×8, 22 cm⁻¹, 2.4 km/s, 17 ps, 1.9%; branch 3 at q = (0, 0, 1/5), ×2, 27 cm⁻¹, 4.1 km/s, 17 ps, 1.8%. The modes nearest Γ also stand for the longer waves that the mesh misses, so their shares, and those of the lowest frequencies, depend on the mesh. The four-phonon rates are sampled at random, so the lifetime and share of a mode that is scattered mostly that way can be far off.", "It would be 79% higher without four-phonon scattering, 1% higher with one isotope of each element, and the same by relaxation times. The rise without four-phonon scattering is more than those collisions' share suggests, partly since it rests on modes with little other scattering, which are sampled coarsely. Tunnelling between modes gives 13% of it, or 0.18 W/(m K), which is left out of the shares of the heat above. Our own correction for the longest sound waves, which phono3py's mesh samples poorly, gives 12% of the conductivity. In grains of 100 nm, whose walls scatter every phonon, it is 1.06 W/(m K), or 74% as much. Of the heat in those grains, tunnelling aside, half is carried below 72 cm⁻¹ and nine tenths below 137, and the lowest three branches carry 40%. With the bulk crystal's tunnelling, the conductivity within such a grain is 1.15 W/(m K) along a, 1.15 along b and 0.88 along c. Tunnelling isn't calculated again for the mean values without four-phonon scattering, with one isotope of each element and in grains, but is held at 0.18 W/(m K).", "By the fitted force constants, the lowest optical mode at Γ is 53 cm⁻¹, moving the atoms mostly perpendicular to c, with 49% of its kinetic energy on Hg, 37% on Zn and 14% on S; and the lowest mode of the waves that double the cell, at the zone-boundary point q = (0, 0, 1), is 35 cm⁻¹, moving the atoms mostly perpendicular to c, with 86% of its kinetic energy on Hg. Under 40 cm⁻¹ the fit can be off by tens of cm⁻¹, and can hide a weak instability.", "At 600 K its phonons are strongly damped. Heat then also shifts their frequencies, which is left out, and can change the value by a third or more.", "A separate calculation of its harmonic spectrum, by frozen waves, found no imaginary mode at its own wavevectors."]}, "run_times": {"this_property": ["Drawing of randomly displaced supercells: 1 s on 4 vCPUs (AMD EPYC).", "r²SCAN single point, 82 runs: from 8 s (24 atoms, 12 k-points) to 1.7 min (24 atoms, 32 k-points) on 4 vCPUs, summing to 34 min.", "r²SCAN single point, 62 runs: from 7 s (24 atoms, 32 k-points) to 23 s (40 atoms, 12 k-points) on 16 vCPUs, summing to 12 min.", "r²SCAN DFPT permittivity and Born charges with their ground state (8 atoms, 5×5×5 k-mesh, further k-points of its own for the field's response): 11 s on 16 vCPUs (AMD EPYC).", "phono3py and FourPhonon, phonon Boltzmann transport with three-phonon scattering and randomly sampled four-phonon processes, after a fit of force constants to given forces (8 atoms, 1,210 three-phonon q-points): 2.4 min on 16 vCPUs (Intel Xeon).", "Together these used 6.1 vCPU-hours."]}}